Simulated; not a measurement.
{"formula": "Ca8SbAs5", "space_group": "I-4", "property": "orbital make-up of the electronic states", "method": {"name": "r²SCAN+rVV10, with Löwdin's projections of the states", "program": "our DFT code", "known_error": "In our tests on 61 crystals, our DFT code and VASP agreed within 0.05 eV on a centre and 1 point on a share nine times in ten, but another choice of orbitals often changes a share by 10 to 60% of itself, and typically moves a centre by 0.1 eV, or by 0.3 for an early metal's d and 0.7 for a metal's p."}, "notes": ["Our DFT code projects the states on free atoms' orbitals, made orthogonal by Löwdin's method, and our own script averages over energy, so counts and shares are approximate.", "A shell's centre is the mean energy of the middle 80% of its filled states, over all its element's atoms, and its marks are the means around their 10% and 90% points. Its count includes its share of the bonds, so a formally empty shell has one too.", "Energies are from the Fermi level, and states are counted down to −17 eV. A shell may have gaps between its marks, so its centre is a mean and needn't be a level. Weight in a distant band can pull a mark far out, and the centre too.", "Densities of states are of both spins, and are converged to about 5%, except beside narrow peaks and in dips. Those at the Fermi level are averaged over about 0.1 eV, so beside a steep edge they take in its tail.", "The rest of the states lies in shells that aren't named, such as most elements' outer s, or in no orbital, as between the atoms. Most metals' empty p shells aren't projected on, so their neighbours' counts and shares take in part of that weight.", "The empty d shell of Ca is projected on for the shares, and not for the counts.", "The d shell of Ca is wide enough to take in part of the neighbours' states, so its weight at the Fermi level can be too high.", "These states are calculated without spin–orbit coupling, which would split Sb 5p."], "structure": {"cell": {"a": 9.012, "c": 8.908}, "sites": [["Ca", "8g", 0.0696, 0.1851, 0.3104], ["Ca", "8g", 0.0748, 0.332, 0.9446], ["Sb", "2a", 0, 0, 0], ["As", "2c", 0, 0.5, 0.25], ["As", "8g", 0.129, 0.2516, 0.628]], "relaxed_in": "r²SCAN+rVV10", "starting_structure": "a calculated one from the Alexandria database"}, "values": {"filled_shells": {"Sb 5s": {"electrons_per_atom": 1.8, "centre_eV": -8.38, "lower_mark_eV": -8.4, "upper_mark_eV": -7.3}, "Sb 5p": {"electrons_per_atom": 4.6, "centre_eV": -1.38, "lower_mark_eV": -2.7, "upper_mark_eV": -0.2}, "As 4s": {"electrons_per_atom": 1.8, "centre_eV": -9.42, "lower_mark_eV": -9.8, "upper_mark_eV": -8.7}, "As 4p": {"electrons_per_atom": 4.8, "centre_eV": -1.26, "lower_mark_eV": -2.5, "upper_mark_eV": -0.3}}, "states_at_the_fermi_level_per_eV_per_atom": 0.68, "mean_states_per_eV_per_atom_in_ranges_from_the_fermi_level": {"−1.5 to 0 eV": 0.97, "−0.3 to 0 eV": 0.63, "0 to 0.3 eV": 0.4, "0 to 1.5 eV": 0.095}, "shares_at_the_fermi_level_percent": {"As 4p": 53, "Ca 3d": 23, "Sb 5p": 21, "the rest": 3}, "states_at_the_fermi_level_per_eV_per_atom_of_its_element": {"Ca 3d": 0.27, "Sb 5s": 0.006, "Sb 5p": 1.99, "As 4s": 0.005, "As 4p": 1.01}}, "ground_state": {"method": "r²SCAN+rVV10", "program": "our DFT code", "energy_above_hull_meV_per_atom": 50, "magnetic_order": "none"}, "notes_on_the_results": {"notes": ["Within 1.5 eV of the Fermi level the density of states, per eV and atom and averaged over about 0.1 eV, is highest (1.35) at −0.45 eV. It stays above half of that from −0.97 to −0.23 eV. Within 1.5 eV of the Fermi level it is lowest (0.000) at the upper end of that range.", "The remaining notes are on the crystal's structure and ground state.", "The ground state's Fermi level lies about 0.7 eV below a gap of about 1.7 eV, with 2 holes between them for every 14 atoms."]}, "run_times": {"this_property": ["Our DFT code, r²SCAN+rVV10 single point with density of states, 2 runs (14 atoms, 6×6×6 k-mesh, 11×11×11 k-mesh for the density of states): 74 to 82 s each on 16 vCPUs (AMD EPYC).", "Of these, the runs added for the analysis of the shells (methods run: r²SCAN+rVV10) used 22 vCPU-minutes.", "Of these, the runs added for the analysis of the Fermi level (methods run: r²SCAN+rVV10) used 20 vCPU-minutes.", "A calculation may also rest on runs that weren't added for it."]}}